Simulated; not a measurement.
{"formula": "Ir4Ga3Al", "space_group": "P4/mmm", "property": "relaxed structure and formation energy", "method": {"name": "r²SCAN", "program": "our DFT code", "known_error": "On alloys and other crystals with few anions or none in our tests, it missed measured formation enthalpies by 0.05 eV per atom and volumes by 1.5% on average. Its competing phases and elements may have used any of our builds. Put on one zero, their energies agreed within 0.13 meV per atom in nine of ten, but about one magnetic run in fifty ended in another state."}, "notes": ["A learned potential took the relaxation's first steps, and DFT finished it. No distortion of lower symmetry was looked for, except any that an order of spins or orbitals brings, so the crystal may be unstable against one.", "The values with spin–orbit coupling rest on a further run, with no atom moved. All the others leave it out. In our tests on six compounds, our DFT code and VASP differed by 0.01 eV per atom on average in the coupling's effect on the formation energy.", "The hull is built from a list of measured and predicted phases of these elements, in the same method. Most of those were relaxed by a learned potential and then loosely by DFT, which in a few left the potential's cell as it was.", "In our tests the cohesive energies of 22 transition metals missed by 0.4 eV per atom on average, and a compound carries its elements' errors in proportion.", "The states at the Fermi level are averaged over about 0.1 eV.", "A label such as Ir1 counts that element's sites, in the structure's order.", "The formation energy is relative to fcc Ir, α-Ga and fcc Al.", "Our list of phases has no other structure of this formula, so none was compared."], "structure": {"cell": {"a": 3.016, "c": 12.086}, "sites": [["Ir", "2g", 0, 0, 0.1261], ["Ir", "2g", 0, 0, 0.377], ["Ga", "1c", 0.5, 0.5, 0], ["Ga", "2h", 0.5, 0.5, 0.2511], ["Al", "1d", 0.5, 0.5, 0.5]], "relaxed_in": "r²SCAN", "before_relaxation": {"source": "a calculated one from the Alexandria database", "space_group": "P4/mmm", "cell": {"a": 2.975, "c": 12.843}, "sites": [["Ir", "2g", 0, 0, 0.128], ["Ir", "2g", 0, 0, 0.3794], ["Ga", "1c", 0.5, 0.5, 0], ["Ga", "2h", 0.5, 0.5, 0.252], ["Al", "1d", 0.5, 0.5, 0.5]]}}, "values": {"formation_energy_eV_per_atom": -0.579, "energy_above_hull_meV_per_atom": 11, "cohesive_energy_eV_per_atom": 5.65, "band_gap_eV": 0.0, "states_at_fermi_level_per_eV_per_atom": 0.25, "unenhanced_sommerfeld_coefficient_mJ_per_K2_per_mol_of_atoms": 0.58, "density_g_per_cm3": 15.18, "volume_Å3_per_atom": 13.74, "magnetic_order": "none", "formation_energy_with_spin_orbit_eV_per_atom": -0.551, "band_gap_with_spin_orbit_eV": 0.0, "states_at_fermi_level_with_spin_orbit_per_eV_per_atom": 0.24, "dimensions_of_bonding": 3, "is_polar": false, "nearest_neighbours_Å": {"Ir–Al": 2.6, "Ir–Ga": 2.61}, "neighbours": {"Ir1": "8 Ga (4 at 2.61 and 4 at 2.62 Å) and 6 Ir (4 at 3.02, 1 at 3.03 and 1 at 3.05 Å)", "Ir2": "4 Al at 2.60 Å, 4 Ga at 2.62 Å and 6 Ir (1 at 2.97, 4 at 3.02 and 1 at 3.03 Å)", "Ga1": "8 Ir at 2.62 Å and 6 Ga (4 at 3.02 and 2 at 3.03 Å)", "Ga2": "8 Ir (4 at 2.61 and 4 at 2.62 Å), 1 Al at 3.01 Å and 5 Ga (4 at 3.02 and 1 at 3.03 Å)", "Al": "8 Ir at 2.60 Å, 2 Ga at 3.01 Å and 4 Al at 3.02 Å"}, "lowest_mixture_of_other_formulas": [{"formula": "IrGa", "space_group": "C2/m", "share_of_atoms": 0.75, "formation_energy_eV_per_atom": -0.441, "structure_is_by_analogy": true}, {"formula": "IrAl", "space_group": "Pm-3m", "share_of_atoms": 0.25, "formation_energy_eV_per_atom": -1.037, "structure_is_from": "the Materials Project"}], "energy_above_that_mixture_meV_per_atom": 11}, "notes_on_the_results": {"notes": ["The IrGa in the mixture lies 11 meV per atom below a measured form, which is in space group Pm-3m (COD 1523837).", "The relaxed crystal is itself among the listed phases, one from Alexandria.", "No lower state came from starting with parallel spins.", "Its electrons could fill whole bands, but these overlap the next by at least 0.70 eV."]}, "run_times": {"relaxation_and_ground_state": ["The learned potential PET-MAD, first guess at the structure, which DFT may not use (8 atoms): 15 s on 4 vCPUs (AMD EPYC).", "Our DFT code, r²SCAN single point, 5 runs (8 atoms): from 7 s (256 k-points, light settings) to 13 s (768 k-points) on 4 vCPUs, summing to 51 s.", "Our DFT code, r²SCAN relaxation (8 atoms, 324 k-points, 4 steps): 13 s on 4 vCPUs (AMD EPYC).", "Our DFT code, r²SCAN relaxation (8 atoms, 768 k-points, 4 steps): 11 s on 16 vCPUs (AMD EPYC).", "Our DFT code, r²SCAN single point with band energies (8 atoms, 392 k-points, bands at 207 k-points): 22 s on 4 vCPUs (AMD EPYC).", "Our DFT code, r²SCAN single point with density of states (8 atoms, 200 k-points, 1,600-point k-mesh for the density of states): 14 s on 4 vCPUs (AMD EPYC).", "Our DFT code, r²SCAN+SOC single point with density of states (8 atoms, 200 k-points, 1,600-point k-mesh for the density of states): 21 s on 16 vCPUs (AMD EPYC).", "Together these used 16 vCPU-minutes."]}}